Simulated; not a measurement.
{"formula": "YbHf2H7", "space_group": "I4mm", "property": "relaxed structure and formation energy", "method": {"name": "r²SCAN", "program": "dft", "known_error": "On compounds other than oxides and halides in our tests, it missed measured formation enthalpies by 0.06 eV per atom and volumes by 1.6% on average. Its competing phases and elements may have used any of our builds. Put on one zero, their energies agreed within 0.13 meV per atom in nine of ten, but about one magnetic run in fifty ended in another state."}, "notes": ["A learned potential took the relaxation's first steps, and DFT finished it. No distortion of lower symmetry was looked for, except any that an order of spins or orbitals brings, so the crystal may be unstable against one.", "The values with spin–orbit coupling rest on a further run, with no atom moved. All the others leave it out.", "The hull is built from a list of measured and predicted phases of these elements, in the same method. Most of those were relaxed by a learned potential and then loosely by DFT, which in a few left the potential's cell as it was.", "In our tests the cohesive energies of 22 transition metals missed by 0.4 eV per atom on average, and a compound carries its elements' errors in proportion.", "The states at the Fermi level are averaged over about 0.1 eV.", "The formation energy leaves out zero-point energy, which matters with so much hydrogen.", "A label such as Hf1 counts that element's sites, in the structure's order.", "The formation energy is relative to fcc Yb, hcp Hf and H₂ molecules.", "Our list of phases has no other structure of this formula, so none was compared.", "r²SCAN binds trivalent Yb too weakly, by about 0.6 eV for each Yb atom beyond its usual error, and divalent YbCl₂ by 0.4, in our tests against measurement. It also puts Yb's filled 4f levels too high, which narrows the gap of a compound of divalent Yb or closes it."], "structure": {"cell": {"a": 3.36, "c": 15.136}, "sites": [["Yb", "2a", 0, 0, 0], ["Hf", "2a", 0, 0, 0.3253], ["Hf", "2a", 0, 0, 0.6689], ["H", "2a", 0, 0, 0.5181], ["H", "4b", 0, 0.5, 0.1013], ["H", "4b", 0, 0.5, 0.2485], ["H", "4b", 0, 0.5, 0.4006]], "relaxed_in": "r²SCAN", "before_relaxation": {"source": "a guess, made by putting other elements into another crystal's structure, and relaxing or resizing it with learned potentials", "space_group": "I4mm", "cell": {"a": 3.373, "c": 14.933}, "sites": [["Yb", "2a", 0, 0, 0], ["Hf", "2a", 0, 0, 0.3259], ["Hf", "2a", 0, 0, 0.6688], ["H", "2a", 0, 0, 0.5138], ["H", "4b", 0, 0.5, 0.1011], ["H", "4b", 0, 0.5, 0.2487], ["H", "4b", 0, 0.5, 0.3997]]}}, "values": {"formation_energy_eV_per_atom": -0.592, "energy_above_hull_meV_per_atom": 0, "cohesive_energy_eV_per_atom": 3.7, "band_gap_eV": 0.0, "states_at_fermi_level_per_eV_per_atom": 0.07, "unenhanced_sommerfeld_coefficient_mJ_per_K2_per_mol_of_atoms": 0.16, "density_g_per_cm3": 10.44, "volume_Å3_per_atom": 8.55, "magnetic_order": "none", "formation_energy_with_spin_orbit_eV_per_atom": -0.589, "band_gap_with_spin_orbit_eV": 0.0, "states_at_fermi_level_with_spin_orbit_per_eV_per_atom": null, "dimensions_of_bonding": 3, "is_polar": true, "nearest_neighbours_Å": {"Hf–H": 1.97, "H–H": 2.1, "Yb–H": 2.26}, "neighbours": {"Yb": "12 H (4 at 2.26, 4 at 2.27 and 4 at 2.39 Å), 4 Yb at 3.36 Å and 8 Hf (4 at 3.49 and 4 at 3.55 Å) [YbH₁₂ cuboctahedron]", "Hf1": "8 H (4 at 2.03 and 4 at 2.04 Å), 8 Hf (4 at 3.35 and 4 at 3.36 Å) and 4 Yb at 3.55 Å [HfH₈ cube]", "Hf2": "9 H (4 at 1.97, 4 at 2.07 and 1 at 2.28 Å), 8 Hf (4 at 3.35 and 4 at 3.36 Å) and 4 Yb at 3.49 Å", "H1": "4 H at 2.10 Å, 1 Hf at 2.28 Å and 4 Yb at 2.39 Å", "H2 and H4": "2 Hf at 1.97 to 2.03 Å (112 to 117° apart) and 2 Yb at 2.26 to 2.27 Å", "H3": "4 Hf (2 at 2.04 and 2 at 2.07 Å)"}, "lowest_mixture_of_other_formulas": [{"formula": "Yb2HfH8", "space_group": "Imm2", "share_of_atoms": 0.55, "formation_energy_eV_per_atom": -0.597, "structure_is_by_analogy": true}, {"formula": "HfH2", "space_group": "I4/mmm", "share_of_atoms": 0.45, "formation_energy_eV_per_atom": -0.534, "structure_is_from": "the Materials Project"}], "energy_above_that_mixture_meV_per_atom": -24}, "notes_on_the_results": {"notes": ["Through its 12 H, Yb shares faces with 4 Yb and 4 Hf, edges with 4 Hf, and corners with 4 Yb. Through its 8 H, Hf1 shares edges with 4 Yb and 8 Hf. Through its 9 H, Hf2 shares faces with 4 Yb, and edges with 8 Hf.", "The relaxed crystal is itself among the listed phases, one built by analogy with a form of CaSc₂H₇.", "No lower state came from starting with parallel or opposed spins."]}, "run_times": {"relaxation_and_ground_state": ["The learned potential PET-MAD, first guess at the structure, which DFT may not use (10 atoms): 16 s on 4 vCPUs (AMD EPYC).", "r²SCAN single point, 6 runs (10 atoms): from 11 s (100 k-points, spin-polarised) to 20 s (512 k-points, spin-polarised, light settings) on 4 vCPUs (Intel Xeon), summing to 92 s.", "r²SCAN single point, 3 runs (20 atoms, spin-polarised, light settings): from 13 s (256 k-points) to 21 s (288 k-points) on 16 vCPUs (Intel Xeon), summing to 50 s.", "r²SCAN relaxation, 2 runs (10 atoms): 12 s (1,125 k-points, 4 steps) and 16 s (512 k-points, 8 steps) on 16 vCPUs (Intel Xeon).", "r²SCAN single point (10 atoms, 512 k-points, spin-polarised, light settings): 87 s on 4 vCPUs (Intel Xeon).", "r²SCAN single point with band energies (10 atoms, 512 k-points, bands at 223 k-points): 9 s on 16 vCPUs (Intel Xeon).", "r²SCAN single point with density of states (10 atoms, 243 k-points, 1,944-point k-mesh for the density of states): 22 s on 4 vCPUs (Intel Xeon).", "r²SCAN+SOC single point with density of states (10 atoms, 243 k-points, 1,944-point k-mesh for the density of states): 8 s on 16 vCPUs (AMD EPYC).", "Together these used 40 vCPU-minutes."]}}